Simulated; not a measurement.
{"formula": "Sr2FeTaO6", "space_group": "Fm-3m", "property": "band gap and magnetic moments under pressure", "method": {"name": "r²SCAN+U (U = 2.5 eV on Fe), from cells of slightly less and more volume with the shape and atoms relaxed, at 0 K", "program": "dft", "known_error": "In our tests of r²SCAN on nine mostly stiff crystals without moments, the gap's dE/d ln V was on average 1.0 eV from the measured one and its dE/dP 7 meV per GPa, though a soft crystal's error per GPa can be many times that, and those tests say nothing of a magnet's slopes."}, "notes": ["The slopes leave out spin–orbit coupling, which can change them.", "The remaining notes are on the crystal's structure and ground state.", "In our tests on oxides, the gap in r²SCAN with a U missed measured ones by 0.5 eV on average, and was about as often too wide as too narrow.", "r²SCAN+U can choose the wrong magnetic order, or give one to a crystal that really has none."], "caution": "Some of these results are doubtful; see the notes after them.", "structure": {"cell": {"a": 7.959}, "sites": [["Sr", "8c", 0.25, 0.25, 0.25], ["Fe", "4a", 0, 0, 0], ["Ta", "4b", 0.5, 0.5, 0.5], ["O", "24e", 0.252, 0, 0]], "relaxed_in": "r²SCAN+U (U = 2.5 eV on Fe)", "starting_structure": "a calculated one from the Materials Project"}, "values": {"gap_slope_with_pressure_meV_per_GPa": null, "gap_slope_with_log_volume_eV": null, "least_direct_gap_slope_with_log_volume_eV": null, "log_moment_slope_with_log_volume": 0.04, "hydrostatic_bulk_modulus_GPa": 176}, "ground_state": {"method": "r²SCAN+U", "program": "dft", "energy_above_hull_meV_per_atom": 7, "band_gap_eV": 2.7, "band_gap_with_spin_orbit_eV": 2.64, "magnetic_order": "antiferromagnetic"}, "notes_on_the_results": {"notes": ["With 2% less and more volume (steps of 0.02 in ln V), and the shape and atoms relaxed, in the same magnetic order, the pressure changes by +3.69 and −3.37 GPa, which is a bulk modulus of 176 GPa.", "The r²SCAN+U gap changes by −3 meV when squeezed and by −9 meV when stretched. Those make no single slope. The squeezed side alone gives a dE/d ln V of 0.15 eV and the stretched side −0.43, and neither counts as a result.", "The least direct gap changes by 0 meV when squeezed and by −11 meV when stretched. Those make no single slope. The squeezed side alone gives a dE/d ln V of 0.02 eV and the stretched side −0.55, and neither counts as a result.", "The integral of the spin density's size, which is 0.49 μB per atom, changes by −0.09% when squeezed and by +0.08% when stretched, so d ln m/d ln V is 0.04.", "A small strain leads to a lower energy, so the structure may be unstable, and these results are for it with its symmetry kept.", "The remaining notes are on the crystal's structure and ground state.", "The crystal lies 7 meV per atom above another structure of this formula, one from the Materials Project in space group P2_1/c."]}, "run_times": {"this_property": ["r²SCAN+U relaxation in a fixed cell, 5 runs (20 atoms, 196 k-points, spin-polarised): from 15 s to 32 s (both of those: 3 steps) on 16 vCPUs, summing to 1.9 min.", "r²SCAN+U single point with band energies, 3 runs (20 atoms, 196 k-points, bands at 26 k-points, spin-polarised): 14 to 21 s each on 16 vCPUs (Intel Xeon), summing to 55 s.", "Together these used 46 vCPU-minutes."]}}